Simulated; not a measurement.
{"formula": "Ag2BiInS4", "space_group": "Pmn2_1", "property": "relaxed structure and formation energy", "method": {"name": "r²SCAN+rVV10", "program": "dft", "known_error": "On compounds with a large volume per atom in our tests, it missed measured formation enthalpies by 0.06 eV per atom and volumes by 1.7% on average. Its competing phases and elements may have used any of our builds. Put on one zero, their energies agreed within 0.13 meV per atom in nine of ten, but about one magnetic run in fifty ended in another state."}, "notes": ["The values with spin–orbit coupling rest on a further run, with no atom moved. All the others leave it out. In our tests on four compounds of Pb, formation energies lay 0.12 eV per atom below measured enthalpies on average without the coupling, and 0.03 below with it.", "The hull is built from a list of measured and predicted phases of these elements, in the same method. Most of those were relaxed by a learned potential and then loosely by DFT, which in a few left the potential's cell as it was.", "In our tests the cohesive energies of 22 transition metals missed by 0.4 eV per atom on average, and a compound carries its elements' errors in proportion.", "Without spin–orbit coupling, which lowers free atoms of Tl, Pb, Bi and Po, the cohesive energy is too high.", "A label such as S1 counts that element's sites, in the structure's order.", "Our list of phases has no other structure of this formula, so none was compared.", "r²SCAN+rVV10 puts Cu's and Ag's filled d levels too high, so such a compound's gap is typically 0.6 to 1.1 eV too narrow, and can close.", "With spin–orbit coupling a gap in r²SCAN+rVV10 is usually too narrow, so it needn't be nearer the real one than the gap without."], "structure": {"cell": {"a": 9.318, "b": 6.651, "c": 6.427}, "sites": [["Ag", "4b", 0.2557, 0.1907, 0], ["Bi", "2a", 0, 0.2741, 0.4865], ["In", "2a", 0, 0.6592, 1.0076], ["S", "2a", 0, 0.3036, 0.8916], ["S", "2a", 0, 0.6571, 0.3984], ["S", "4b", 0.2211, 0.8192, 0.8943]], "relaxed_in": "r²SCAN+rVV10", "before_relaxation": {"source": "a calculated one from the Alexandria database", "space_group": "Pmn2_1", "cell": {"a": 8.676, "b": 7.235, "c": 6.842}, "sites": [["Ag", "4b", 0.2477, 0.1844, 0], ["Bi", "2a", 0, 0.3274, 0.4873], ["In", "2a", 0, 0.678, 0.9933], ["S", "2a", 0, 0.3483, 0.8825], ["S", "2a", 0, 0.6786, 0.3621], ["S", "4b", 0.2311, 0.8455, 0.8711]]}}, "values": {"formation_energy_eV_per_atom": -0.366, "energy_above_hull_meV_per_atom": 76, "cohesive_energy_eV_per_atom": 3.35, "band_gap_eV": 1.27, "gap_is_direct": false, "least_direct_gap_eV": 1.51, "density_g_per_cm3": 5.57, "volume_Å3_per_atom": 24.89, "magnetic_order": "none", "formation_energy_with_spin_orbit_eV_per_atom": -0.331, "band_gap_with_spin_orbit_eV": 1.08, "least_direct_gap_with_spin_orbit_eV": 1.31, "dimensions_of_bonding": 3, "is_polar": true, "nearest_neighbours_Å": {"In–S": 2.43, "Ag–S": 2.54, "Bi–S": 2.61}, "neighbours": {"Ag": "4 S (1 at 2.54, 2 at 2.58 and 1 at 2.59 Å) [AgS₄, with angles of 95 to 129°]", "Bi": "4 S (2 at 2.61 and 2 at 2.74 Å) [BiS₄, with angles of 98, 100, 103 and 143°]", "In": "4 S (2 at 2.43, 1 at 2.48 and 1 at 2.51 Å) [InS₄ tetrahedron, angles 107 to 116°]", "S1": "1 In at 2.48 Å, 2 Ag at 2.59 Å and 1 Bi at 2.61 Å", "S2": "1 In at 2.51 Å, 2 Ag at 2.58 Å and 1 Bi at 2.61 Å", "S3": "1 In at 2.43 Å, 2 Ag at 2.54 and 2.58 Å and 1 Bi at 2.74 Å"}, "shortest_distances_of_other_pairs_Å": {"Ag–Bi": 3.84, "Ag–In": 3.92}, "lowest_mixture_of_other_formulas": [{"formula": "AgBiS2", "space_group": "R-3m", "share_of_atoms": 0.5, "formation_energy_eV_per_atom": -0.33, "structure_is_from": "the Materials Project"}, {"formula": "AgInS2", "space_group": "I-42d", "share_of_atoms": 0.5, "formation_energy_eV_per_atom": -0.554, "structure_is_from": "the Materials Project"}], "energy_above_that_mixture_meV_per_atom": 76}, "notes_on_the_results": {"notes": ["DFT reaches this structure both by itself and after a learned potential has taken the relaxation's first steps. No distortion of lower symmetry was looked for, except any that an order of spins or orbitals brings, so the crystal may be unstable against one.", "Through its 4 S, Ag shares corners with 4 Ag (Ag–S–Ag 106 to 133°), 4 Bi and 4 In. Through its 4 S, Bi shares corners with 8 Ag and 4 In. Through its 4 S, In shares corners with 8 Ag and 4 Bi.", "The formation energy is relative to fcc Ag, rhombohedral Bi, fcc In and orthorhombic S₈.", "No moments survive from a start with parallel spins.", "The band gap is indirect, from the zone-boundary point k = (0, 0.5, 0) to a point near k = (0, 0.48, 0.4). The least direct gap lies at a point near k = (0, 0.48, 0.4). Here k is in the reciprocal axes of the conventional cell."]}, "run_times": {"relaxation_and_ground_state": ["The learned potential PET-MAD, first guess at the structure, which DFT may not use (16 atoms): 12 s on 4 vCPUs (AMD EPYC).", "r²SCAN+rVV10 single point, 4 runs (16 atoms): from 15 s (3×3×3 k-mesh) to 43 s (96 k-points) on 4 vCPUs (AMD EPYC), summing to 2.1 min.", "r²SCAN+rVV10 relaxation, 3 runs (16 atoms): from 14 s (3×3×3 k-mesh, 2 steps) to 25 s (24 k-points, 8 steps) on 16 vCPUs (AMD EPYC), summing to 60 s.", "r²SCAN+rVV10 single point with band energies, 3 runs (16 atoms, 24 k-points): from 14 s to 18 s (both of those: bands at 27 k-points) on 16 vCPUs (AMD EPYC), summing to 50 s.", "r²SCAN+rVV10+SOC single point with band energies, 2 runs (16 atoms, 3×3×3 k-mesh): 29 s (with a search for the band edges over many further k-points) and 33 s (bands at 13 k-points) on 16 vCPUs (AMD EPYC).", "Together these used 55 vCPU-minutes."]}}